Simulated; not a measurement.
{"formula": "CsTiGeI6", "space_group": "C2", "property": "effective masses", "method": {"name": "r²SCAN+U+rVV10 without spin–orbit coupling or phonons, as the bare bands' conductivity masses, averaged over each edge's carriers at 300 K", "program": "The DFT code and BoltzTraP2 26.3.1"}, "notes": ["A carrier's mass is the harmonic mean over directions.", "The distance to the next band is the least at one k-point, among the states within 0.1 eV of the edge.", "A density-of-states mass is that of one band with both spins which would hold as many carriers.", "Spin–orbit coupling on its heavy atoms can change the masses markedly.", "The moments are held in their order, which a real crystal may have lost at 300 K. Another order, even of nearly the same energy, can halve or double a heavy mass.", "These masses can depend strongly on the U, and with the same U two codes differed by a quarter in one of our tests. Real carriers in such a crystal may hop as small polarons, which are left out.", "Coordinates of k are in the reciprocal axes of the conventional cell.", "The remaining notes are on the crystal's structure and ground state.", "The crystal's structure is within 0.1 Å of space group P312.", "In our tests on five chlorides and bromides, the gap in r²SCAN with a U was up to 1.5 eV too narrow.", "r²SCAN+U+rVV10 can choose the wrong magnetic order, or give one to a crystal that really has none.", "A U can give moments to a compound with one d electron that really has none, as it does the metal SrVO₃, and VO₂, whose ions really pair.", "With a U, an order of the d orbitals can distort a crystal far more than it really does."], "caution": "Some of these results are doubtful; see the notes after them.", "values": {"electron_mass_mₑ": 8.0, "electron_masses_by_direction_mₑ": {"at 3° from the normal to the bc plane": 3.5, "along b": 22, "at 3° from c": 24}, "electron_density_of_states_mass_mₑ": 5.2, "effective_density_of_conduction_states_at_300_K_per_cm3": 3e+20, "conduction_bottom_at": "near k = (0.5, 0.01, −0.45)", "distance_to_the_next_conduction_band_of_its_spin_eV": 0.07, "distance_to_the_conduction_bottom_of_the_other_spin_eV": 0.74, "hole_mass_mₑ": 2.0, "hole_masses_by_direction_mₑ": {"at 4° from a": 0.96, "at 4° from the normal to the ab plane": 3.8, "along b": 5.1}, "hole_density_of_states_mass_mₑ": 1.7, "effective_density_of_valence_states_at_300_K_per_cm3": 5.4e+19, "valence_top_at": "zone-boundary point k = (0, 0, 0.5)", "distance_to_the_next_valence_band_of_its_spin_eV": 0.56, "distance_to_the_valence_top_of_the_other_spin_eV": 0.34}, "structure": {"cell": {"a": 7.444, "b": 12.913, "c": 8.58, "beta": 90.12}, "sites": [["Cs", "2a", 0, 0, 0], ["Ti", "2b", 0, 0.6662, 0.5], ["Ge", "2b", 0, 0.3309, 0.5], ["I", "4c", 0.1378, 0.5079, 0.6922], ["I", "4c", 0.1682, 0.816, 0.6909], ["I", "4c", 0.1898, 0.1778, 0.6933]], "relaxed_in": "r²SCAN+U+rVV10 (U = 1.4 eV on Ti)", "starting_structure": "a calculated one from the Alexandria database"}, "ground_state": {"method": "r²SCAN+U+rVV10", "program": "dft", "energy_above_hull_meV_per_atom": 62, "magnetic_order": "ferromagnetic", "kind_of_order_is_decided_in_this_method": false}, "notes_on_the_results": {"notes": ["The remaining notes are on the crystal's structure and ground state.", "The crystal's relaxation began in space group P312 with 9 atoms in the primitive cell, and didn't keep that symmetry.", "The magnetic order is undecided, since the lowest states are too close to rank with confidence. The spins lie 7.4 Å or more apart and hardly couple, so they would be paramagnetic at all but the lowest temperatures.", "The gap depends on the order: in r²SCAN+U+rVV10 and on the same k-points, another state, with opposed spins and no net moment, has a gap that is 0.07 eV wider."], "on_the_method": {"known_error": "We have no test on magnets or on bands as narrow as its electrons', whose masses depend strongly on the functional and the U, and whose real carriers often hop as small polarons."}}, "run_times": {"this_property": ["r²SCAN+U+rVV10 single point with band energies, 6 runs (9 atoms, 108 k-points, spin-polarised): from 13 s (bands at 1 k-point) to 2.3 min (bands at 320 k-points) on 16 vCPUs, summing to 7.7 min.", "BoltzTraP2, band interpolation and Boltzmann transport (9 atoms, 5 bands, 402 irreducible k-points): 4 s on 4 vCPUs (Intel Xeon).", "Together these used 2.1 vCPU-hours."]}}